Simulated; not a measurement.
{"formula": "Zn4Ni5Te3O18", "space_group": "C2/c", "property": "relaxed structure and formation energy", "method": {"name": "r²SCAN+U (U = 2.4 eV on Ni)", "program": "dft", "known_error": "On oxides and halides with a U in our tests, it missed measured formation enthalpies by 0.03 eV per atom and volumes by 1% on average. Its competing phases and elements may have used any of our builds. Put on one zero, their energies agreed within 0.13 meV per atom in nine of ten, but about one magnetic run in fifty ended in another state."}, "notes": ["A learned potential took the relaxation's first steps, and DFT finished it. No distortion of lower symmetry was looked for, except any that an order of spins or orbitals brings, so the crystal may be unstable against one.", "The values with spin–orbit coupling rest on a further run, with no atom moved and the spins started along c. All the others leave it out.", "The hull is built from a list of measured and predicted phases of these elements, in the same method. Most of those were relaxed by a learned potential and then loosely by DFT, which in a few left the potential's cell as it was.", "The energies of the metals with a U, and of O₂, F₂ and Cl₂, each have a shift that is fitted to measured formation enthalpies.", "A label such as Zn1 counts that element's sites, in the structure's order.", "The formation energy is relative to hcp Zn, Ni's fitted energy, trigonal Te and O₂'s fitted energy.", "Our list of phases has no other structure of this formula, so none was compared.", "The relaxed crystal is itself among the listed phases, one from the Materials Project.", "In our tests on oxides of divalent Mn or Ni, the gap in r²SCAN with a U was mostly too narrow, by up to 1.8 eV.", "r²SCAN+U can choose the wrong magnetic order, or give one to a crystal that really has none."], "caution": "Some of these results are doubtful; see the notes after them.", "structure": {"cell": {"a": 14.633, "b": 8.781, "c": 10.264, "beta": 94.91}, "sites": [["Zn", "8f", 0.0191, 0.3444, 0.0446], ["Zn", "8f", 0.2002, 0.1441, 0.9246], ["Ni", "4e", 0, 0.821, 0.25], ["Ni", "8f", 0.1494, 0.1552, 0.2676], ["Ni", "8f", 0.1657, 0.3093, 0.5488], ["Te", "4a", 0, 0, 0], ["Te", "8f", 0.1619, 0.4974, 0.798], ["O", "8f", 0.0717, 0.0054, 0.6642], ["O", "8f", 0.0702, 0.1684, 0.9345], ["O", "8f", 0.0776, 0.1611, 0.437], ["O", "8f", 0.0876, 0.4917, 0.4464], ["O", "8f", 0.0938, 0.3474, 0.2045], ["O", "8f", 0.0951, 0.3388, 0.7058], ["O", "8f", 0.2282, 0.3307, 0.3795], ["O", "8f", 0.2472, 0.35, 0.8868], ["O", "8f", 0.246, 0.479, 0.6585]], "relaxed_in": "r²SCAN+U (U = 2.4 eV on Ni)", "before_relaxation": {"source": "a calculated one from the Materials Project", "space_group": "C2/c", "cell": {"a": 14.836, "b": 8.893, "c": 10.401, "beta": 94.79}, "sites": [["Zn", "8f", 0.02, 0.3438, 0.0435], ["Zn", "8f", 0.2011, 0.1432, 0.9238], ["Ni", "4e", 0, 0.8228, 0.25], ["Ni", "8f", 0.1488, 0.1568, 0.268], ["Ni", "8f", 0.1659, 0.309, 0.55], ["Te", "4a", 0, 0, 0], ["Te", "8f", 0.1619, 0.4966, 0.7984], ["O", "8f", 0.0715, 0.0036, 0.6641], ["O", "8f", 0.0707, 0.1665, 0.9321], ["O", "8f", 0.0768, 0.1638, 0.4383], ["O", "8f", 0.0871, 0.4914, 0.4463], ["O", "8f", 0.0953, 0.3481, 0.203], ["O", "8f", 0.0958, 0.3373, 0.7063], ["O", "8f", 0.227, 0.3304, 0.3807], ["O", "8f", 0.2472, 0.3499, 0.888], ["O", "8f", 0.247, 0.4764, 0.6599]]}}, "values": {"formation_energy_eV_per_atom": -1.389, "energy_above_hull_meV_per_atom": 6, "band_gap_eV": 1.97, "gap_is_direct": false, "least_direct_gap_eV": 2.0, "density_g_per_cm3": 6.2, "volume_Å3_per_atom": 10.95, "magnetic_order": "antiferromagnetic", "kind_of_order_is_decided_in_this_method": false, "net_moment_μB_per_formula_unit": 0.0, "formation_energy_with_spin_orbit_eV_per_atom": -1.382, "band_gap_with_spin_orbit_eV": 1.97, "dimensions_of_bonding": 3, "is_polar": false, "nearest_neighbours_Å": {"Zn–O": 1.89, "Te–O": 1.9, "Ni–O": 1.96}, "neighbours": {"Zn1": "5 O at 1.89 to 2.16 Å [ZnO₅ square pyramid]", "Zn2": "4 O at 1.89 to 2.02 Å [ZnO₄, with angles of 93 to 124°]", "Ni1 and Ni3": "6 O at 2.00 to 2.18 Å [NiO₆ octahedron, angles 77 to 103°]", "Ni2": "6 O at 1.96 to 2.28 Å [NiO₆ octahedron, uneven bonds, angles 74 to 103°]", "Te1 and Te2": "6 O at 1.90 to 1.97 Å [TeO₆ octahedron, angles 83 to 97°]", "O1 and O6": "1 Te at 1.90 to 1.91 Å and 2 Ni at 2.00 to 2.09 Å", "O2": "2 Zn at 1.93 and 2.09 Å, 1 Te at 1.95 Å and 1 Ni at 2.08 Å", "O3": "1 Te at 1.96 Å, 2 Ni at 2.10 and 2.11 Å and 1 Zn at 2.16 Å", "O4 and O8": "1 Te at 1.95 to 1.97 Å, 2 Zn at 1.98 to 2.07 Å and 1 Ni at 2.18 to 2.28 Å", "O5": "1 Zn at 1.89 Å, 1 Te at 1.90 Å and 1 Ni at 1.96 Å", "O7": "1 Te at 1.95 Å and 3 Ni (1 at 2.04, 1 at 2.07 and 1 at 2.19 Å)", "O9": "1 Zn at 1.89 Å, 1 Te at 1.97 Å and 2 Ni at 2.03 and 2.15 Å"}, "shortest_distances_of_other_pairs_Å": {"Zn–Zn": 2.76, "Zn–Ni": 2.81, "Ni–Ni": 2.93}, "lowest_mixture_of_other_formulas": [{"formula": "Ni3TeO6", "space_group": "R3", "share_of_atoms": 0.556, "formation_energy_eV_per_atom": -1.263, "structure_is_from": "the Materials Project"}, {"formula": "Zn3TeO6", "space_group": "C2/c", "share_of_atoms": 0.444, "formation_energy_eV_per_atom": -1.561, "structure_is_by_analogy": true}], "energy_above_that_mixture_meV_per_atom": 6}, "notes_on_the_results": {"notes": ["Through its 5 O, Zn1 shares edges with 1 Zn, 1 Ni and 1 Te, and corners with 1 Zn (Zn–O–Zn 121°), 4 Ni and 3 Te. Through its 4 O, Zn2 shares an edge with 1 Zn, and corners with 1 Zn (Zn–O–Zn 121°), 5 Ni and 4 Te. Through its 6 O, Ni1 shares edges with 2 Te, and corners with 4 Zn, 4 Ni (Ni–O–Ni 120 to 124°) and 2 Te. Through its 6 O, Ni2 shares edges with 2 Ni and 2 Te, and corners with 5 Zn, 1 Ni (Ni–O–Ni 124°) and 2 Te. Through its 6 O, Ni3 shares edges with 1 Zn, 3 Ni and 2 Te, and corners with 2 Zn, 1 Ni (Ni–O–Ni 120°) and 2 Te. Through its 6 O, Te1 shares edges with 2 Zn and 2 Ni, and corners with 2 Zn and 6 Ni. Through its 6 O, Te2 shares edges with 4 Ni, and corners with 6 Zn and 2 Ni.", "The magnetic order is undecided, since the lowest states are too close to rank with confidence.", "The gap depends on the order: in r²SCAN+U and on the same k-points, another state, with a net moment of 2.0 μB per formula unit, has a gap that is 0.06 eV narrower.", "Occupations of the d shells' natural orbitals, out of 1 for each spin, with U = 2.4 eV on Ni: Ni1, majority 1.00 × 3, 0.99 × 2 and minority 1.00 × 2, 0.99, 0.14, 0.13; Ni2, majority 1.00 × 3, 0.99 × 2 and minority 1.00 × 2, 0.99, 0.15, 0.11; Ni3, majority 1.00 × 3, 0.99 × 2 and minority 1.00 × 2, 0.99, 0.16, 0.12.", "The band gap is indirect, from the zone-boundary point k = (0.5, 0.5, 0) to Γ. The least direct gap lies at Γ. Here k is in the reciprocal axes of the conventional cell."]}, "run_times": {"relaxation_and_ground_state": ["The learned potential PET-OMat, first guess at the structure, which DFT may not use (60 atoms): 11 s on 4 vCPUs (AMD EPYC).", "r²SCAN+U single point, 30 runs: from 23 s (60 atoms, 16 k-points, light settings) to 3.8 min (60 atoms, 16 k-points, spin-polarised, light settings) on 4 vCPUs, summing to 54 min.", "r²SCAN+U single point, 46 runs (spin-polarised, light settings): from 14 s to 49 s (both of those: 60 atoms, 16 k-points) on 16 vCPUs, summing to 23 min.", "r²SCAN+U single point, 8 runs (spin-polarised): from 4 s (60 atoms, 16 k-points, light settings) to 9 s (60 atoms, 72 k-points) on one H100 GPU, summing to 48 s.", "r²SCAN+U relaxation (60 atoms, 18 k-points, spin-polarised, 5 steps): 37 s on 16 vCPUs (AMD EPYC).", "r²SCAN+U single point with band energies, 2 runs (60 atoms, 72 k-points, spin-polarised): 11 s (bands at 51 k-points) and 13 s (bands at 81 k-points) on one H100 GPU.", "r²SCAN+U single point with band energies (60 atoms, 16 k-points, bands at 15 k-points, spin-polarised): 70 s on 16 vCPUs (AMD EPYC).", "r²SCAN+U+SOC single point with band energies (60 atoms, 16 k-points, bands at 15 k-points): 9 s on one H100 GPU.", "Together these used 10 vCPU-hours and 81 s of an H100."]}}